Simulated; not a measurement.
{"formula": "MnFeAl2", "space_group": "I4/mmm", "property": "magnetic moments under pressure", "method": {"name": "r²SCAN, from cells of slightly less and more volume with the shape and atoms relaxed, at 0 K", "program": "dft", "known_error": "In our tests of r²SCAN on three strongly magnetic metals, the net moment's fall with pressure was within 12% of the measured one in two of them, but three times too small in YFe₂, and in 29 crystals whose d ln m/d ln V was 1 or more, another meta-GGA found no magnetic order in half, and typically differed by a factor of two in the rest."}, "notes": ["The remaining notes are on the crystal's structure and ground state.", "r²SCAN can give a metal moments that are too large, or that the real one lacks, and can choose the wrong order."], "caution": "The crystal's structure or ground state is in some doubt; see the notes after the results.", "structure": {"cell": {"a": 3.808, "c": 7.378}, "sites": [["Mn", "2a", 0, 0, 0], ["Fe", "2b", 0, 0, 0.5], ["Al", "4d", 0, 0.5, 0.25]], "relaxed_in": "r²SCAN", "starting_structure": "a calculated one from the Alexandria database"}, "values": {"log_moment_slope_with_log_volume": 0.91, "hydrostatic_bulk_modulus_GPa": 119}, "ground_state": {"method": "r²SCAN", "program": "dft", "energy_above_hull_meV_per_atom": 0, "magnetic_order": "antiferromagnetic"}, "notes_on_the_results": {"notes": ["With 2% less and more volume (steps of 0.02 in ln V), and the shape and atoms relaxed, in the same magnetic order, the pressure changes by +2.47 and −2.28 GPa, which is a bulk modulus of 119 GPa. Each 1% of volume changes a by 0.29% and c by 0.41%.", "The integral of the spin density's size, which is 1.56 μB per atom, changes by −1.85% when squeezed and by +1.78% when stretched, so d ln m/d ln V is 0.91.", "The remaining notes are on the crystal's structure and ground state.", "The crystal's relaxation began in space group Fm-3m with 4 atoms in the primitive cell, and didn't keep that symmetry.", "Against the structure on which the magnetic orders were first compared, the lowest one's relaxation strains the crystal by up to 18.7%."]}, "run_times": {"this_property": ["r²SCAN relaxation in a fixed cell, 7 runs (8 atoms, 810 k-points, spin-polarised, 1 step): 8 to 9 s each on 16 vCPUs (AMD EPYC), summing to 61 s."]}}